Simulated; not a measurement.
{"formula": "Sr2Bi2O5", "space_group": "P2_1/c", "property": "electric field gradients and quadrupole couplings", "method": {"name": "r²SCAN", "program": "dft", "known_error": "In our tests on 74 crystals, 83 quadrupole couplings of various elements lay typically 10% from the measured ones, and within 25% four times in five, though small ones can be far off."}, "notes": ["The gradients are for atoms at rest. Vzz is the tensor's principal value of largest size. A coupling is the size of eQVzz/h, for the isotope's tabulated quadrupole moment Q (Stone, IAEA, INDC(NDS)-0833, 2021, and for Bi arXiv:2503.19488). A site's number counts its element's sites in the structure's order. The gradients are calculated with harder PAW data than usual, which can change the gradients at elements other than Bi by about a tenth.", "Spin–orbit coupling is left out, which can move the gradients at and beside Bi. In our tests it moved some heavy elements' by next to nothing, and Bi's in Bi₂Se₃ by over half.", "The remaining notes are on the crystal's structure and ground state.", "With spin–orbit coupling a gap in r²SCAN is usually too narrow, so it needn't be nearer the real one than the gap without."], "caution": "The crystal's structure or ground state is in some doubt; see the notes after the results.", "structure": {"cell": {"a": 7.175, "b": 7.034, "c": 6.306, "beta": 103.94}, "sites": [["Sr", "4e", 0.3773, 0.0754, 0.2117], ["Bi", "4e", 0.1217, 0.6197, 0.2318], ["O", "2a", 0, 0, 0], ["O", "4e", 0.3064, 0.7007, 0.9542], ["O", "4e", 0.3214, 0.097, 0.7995]], "relaxed_in": "r²SCAN", "starting_structure": "a guess, made by putting other elements into another crystal's structure, and relaxing or resizing it with learned potentials"}, "values": {"sites": {"Sr": {"Vzz_1e21_V_per_m2": -6.15, "asymmetry": 0.29, "isotope": "87Sr", "quadrupole_coupling_size_MHz": 45.3, "highest_NQR_line_MHz": 7.5}, "Bi": {"Vzz_1e21_V_per_m2": -64.1, "asymmetry": 0.6, "Vzz_axis": "at 40° to its shortest bond (to O)", "isotope": "209Bi", "quadrupole_coupling_size_MHz": 654, "highest_NQR_line_MHz": 106}, "O1": {"Vzz_1e21_V_per_m2": 7.18, "asymmetry": 0.23, "isotope": "17O", "quadrupole_coupling_size_MHz": 4.44, "highest_NQR_line_MHz": 1.32}, "O2": {"Vzz_1e21_V_per_m2": 7.05, "asymmetry": 0.53, "isotope": "17O", "quadrupole_coupling_size_MHz": 4.36, "highest_NQR_line_MHz": 1.25}, "O3": {"Vzz_1e21_V_per_m2": 7.11, "asymmetry": 0.11, "isotope": "17O", "quadrupole_coupling_size_MHz": 4.4, "highest_NQR_line_MHz": 1.32}}}, "ground_state": {"method": "r²SCAN", "program": "dft", "energy_above_hull_meV_per_atom": 16, "magnetic_order": "none"}, "notes_on_the_results": {"notes": ["By Löwdin's projections, Bi's p orbital along the axis of Vzz holds 0.75 electrons, and the two across it 0.56 each on average. These counts move charge from anions to cations, so they compare only between sites with like neighbours, and to about 0.03 electron. In our tests an imbalance of under 0.2 electron followed the gradient poorly.", "The remaining notes are on the crystal's structure and ground state.", "The crystal lies 16 meV per atom above another structure of this formula, one from the Materials Project in space group Pnma.", "Without spin–orbit coupling, a wide gap in r²SCAN of an oxide of Bi is typically within about 10% of the measured edge of absorption."]}, "run_times": {"this_property": ["r²SCAN single point with electric field gradients (18 atoms, 126 k-points, 800 eV cutoff): 19 s on 16 vCPUs (AMD EPYC).", "r²SCAN single point (18 atoms, 126 k-points): 10 s on 16 vCPUs (AMD EPYC).", "Together these used 7.7 vCPU-minutes."]}}